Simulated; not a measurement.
{"formula": "Ba2ZrS4", "space_group": "I4/mmm", "property": "point defect", "of": {"defect": "Ba vacancy"}, "method": {"name": "r²SCAN+rVV10 supercell at one k-point, searched from several starting structures in PBEsol, corrected for its size, and set against HSE06's band edges", "program": "VASP 6.6.1, with our DFT code for the band edges and the permittivity, and pydefect 0.10.1 for the correction", "known_error": "This sort of defect wasn't checked systematically, but donors' levels deeper than 0.1 eV were 0.4 eV from measured ones on average, and anion vacancies' 0.6 eV; formation energies were 0.5 eV off for Schottky and Frenkel pairs, nearly all in halides, and a like calculation of neutral oxygen vacancies was 0.8 eV off."}, "notes": ["Charges from +4 to −2 were calculated, in a supercell of 56 atoms whose images lie 9.9 Å apart. There, at one mean-value k-point, away from Γ, VASP relaxed 32 defect structures with PBEsol, and then, with r²SCAN+rVV10, the best at each charge that the defect held. A relaxation stops, often at its first step in the second functional, once it is predicted to gain under 4 meV more in the first or 8 meV in the second, and that gain is counted. One that runs out of steps may have up to 50 meV left. The size correction (after Kumagai and Oba) uses a static permittivity of 17 to 47 by axis.", "At a charge of 0 or above, the vacancy's holes can bond the anions around it in many ways. So further starting structures brought those anions together, or moved one towards the empty site. The most promising new structures, if any, were also relaxed in r²SCAN+rVV10, and count where it finds them clearly lower. A still lower one isn't ruled out.", "Only the nearest neighbours are listed, so longer bonds may be left out."], "caution": "Some of these results are doubtful; see the notes after them.", "structure": {"cell": {"a": 4.959, "c": 15.761}, "sites": [["Ba", "4e", 0, 0, 0.3582], ["Zr", "2a", 0, 0, 0], ["S", "4c", 0, 0.5, 0], ["S", "4e", 0, 0, 0.1636]], "relaxed_in": "r²SCAN+rVV10", "starting_structure": "a calculated one from the Materials Project"}, "values": {"stable_charges": null, "transition_levels": null, "formation_energy_with_fermi_level_at_valence_band_top_eV": null, "formation_energy_with_fermi_level_in_mid_gap_eV": null}, "ground_state": {"method": "r²SCAN+rVV10", "program": "our DFT code", "energy_above_hull_meV_per_atom": 0, "magnetic_order": "none"}, "notes_on_the_results": {"notes": ["The band edges are HSE06's, by our DFT code, 1.4 eV apart. Aligned by the mean electrostatic potential, HSE06's valence-band top lies 0.35 eV below r²SCAN+rVV10's, and its conduction-band bottom 0.12 eV above r²SCAN+rVV10's, whose gap is 0.89 eV with the supercell's settings. Unless it is said below, a deep level stays put while those edges move, so its depth changes by that edge's shift.", "The defect's levels aren't settled, since the perfect crystal itself gains by the distortion that the defect sets off.", "What follows is what came out all the same, and none of it is settled. Started from the distortion around one of the defect's states, the perfect supercell falls by 0.10 eV in PBEsol, and each state's energy may hold a gain of that kind. As the Fermi level rises through the gap, the defect's charge goes from +4 to +3, then +2, then −2. (+4/+3) lies 0.31 eV above the valence-band top and 1.04 eV below the conduction-band bottom. (+3/+2) lies 0.46 eV above the valence-band top and 0.90 eV below the conduction-band bottom. (+2/−2) isn't settled: at a charge of −1, its hole might trap itself in so polar a crystal, and no distortion that would trap it was calculated. The charge of +2 may not be stable at all, since the state at a charge of −1 may lie lower.", "At a charge of −2, its 9 nearest S (at first 3.07 to 3.52 Å away) move by up to 0.4 Å outwards and 0.1 Å inwards. At a charge of +2, one S atom nearby moves 2.7 Å, into the empty site, and then has 2 S at 2.10 Å. At a charge of +3, with one unpaired electron and 72% of the atoms' spin on three S, one S atom nearby moves 2.6 Å, into the empty site, and then has 2 S at 2.02 Å. At a charge of +4, one S atom nearby moves 2.8 Å, into the empty site, and then has 2 S at 2.06 Å, while one other S atom moves 1.8 Å, and 4 atoms have between them formed 3 S–S bonds of 2.05 to 2.11 Å.", "At a charge of 0 it can rearrange, but the best such structure that was found misses being stable by 0.76 eV where it comes nearest: one S atom nearby moves 2.9 Å, and then has 1 S at 2.08 Å.", "Formation energy, not settled: 1.15 eV with the Fermi level in mid-gap (−0.98 eV at the valence-band top and 1.08 eV at the conduction-band bottom), under the conditions of growth that favour the defect most, with a chemical potential, counted from the element at 0 K, of −4.74 eV for Ba, in equilibrium with solid Ba₃Zr₂S₇ from the Materials Project and solid BaS₃ from the Materials Project. Under the conditions that favour it least, it costs 1.91 eV more. Where the energy is below zero, the defect would form until it had moved the Fermi level.", "At a charge of +3 the defect can capture an electron from the conduction-band bottom, which frees 0.90 eV. Its luminescence isn't settled, since its levels aren't, so these numbers are only for information. The atoms then move, by 3.1 amu^½ Å in mass-weighted distance, and give 0.60 eV to phonons, so the emission peaks at 0.29 eV. Of that relaxation, 0.29 eV is the correction for the cell's size, mostly for the ions' polarisation beyond it. The motion and its forces are only those within the cell. By the forces that set off that motion, the phonons' mean energy is 39 meV, and so the Huang–Rhys factor is 15. That makes the band 0.36 eV wide at half its height in the cold, and 0.45 eV at 300 K. The two states' parabolas cross 0.04 eV up, which is the classical barrier to capture without light. Any error in HSE06's gap passes into these energies.", "These further numbers aren't settled. By r²SCAN+rVV10's own states, at +4, +3, +2, +1, 0 and −2, (+2/−2) lies 0.36 eV below the conduction-band bottom. With a calculated band mass of 0.9 free-electron masses, a hydrogen-like model would bind the hole at a charge of −1 by roughly 0.043 eV.", "The remaining notes are on the crystal's structure and ground state.", "At its size, the gap in r²SCAN+rVV10 is typically 20 to 40% too narrow, by our tests, and can be under half the real one."]}, "run_times": {"this_property": ["Our DFT code, r²SCAN single point, 2 runs (7 atoms): 6 s (75 k-points) and 11 s (243 k-points) on 4 vCPUs (AMD EPYC).", "Our DFT code, r²SCAN single point with band energies, 3 runs (7 atoms, 147 k-points): from 7 s (bands at 4 k-points) to 12 s (bands at 66 k-points) on 4 vCPUs (AMD EPYC), summing to 28 s.", "Our DFT code, HSE06 single point with band energies (7 atoms, 72 k-points, bands at 1 k-point): 32 s on 16 vCPUs (AMD EPYC).", "Our DFT code, r²SCAN DFPT Γ-point phonons, permittivity and Born charges with their ground state (7 atoms, 147 k-points, 1,176-point k-mesh for the density and further k-points of its own for the field's response): 52 s on 16 vCPUs (AMD EPYC).", "Our DFT code, r²SCAN DFPT Γ-point phonons with their ground state (7 atoms, 512 k-points): 44 s on 16 vCPUs (AMD EPYC).", "pydefect, finite-size charge corrections, 31 runs: 2 to 4 s each on 4 vCPUs (AMD EPYC), summing to 85 s.", "Its runs, timed or not, include those on the perfect crystal, and any on an element, but not those behind its hull of competing phases."]}}